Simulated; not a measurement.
{"formula": "Li2O", "space_group": "Pnma", "property": "point defect", "of": {"defect": "Mg on Li's site", "site": ["Li", "4c", 0.011, 0.25, 0.159]}, "method": {"name": "r²SCAN supercell at one k-point, searched from several starting structures in PBEsol, corrected for its size, and set against HSE06's band edges", "program": "VASP 6.6.1, with our DFT code for the band edges and the permittivity, and pydefect 0.10.1 for the correction", "known_error": "Twenty donors' levels were 0.15 eV from measured ones on average, but the seven deeper than 0.1 eV were 0.4 off and the worst 1.4; formation energies were 0.5 eV off for Schottky and Frenkel pairs, nearly all in halides, and a like calculation of neutral oxygen vacancies was 0.8 eV off."}, "notes": ["The remaining notes are on the crystal's structure and ground state.", "The gap in r²SCAN is typically 20 to 30% too narrow, by our tests."], "caution": "Some of these results are doubtful; see the notes after them.", "structure": {"cell": {"a": 5.054, "b": 3.089, "c": 5.813}, "sites": [["Li", "4c", 0.011, 0.25, 0.159], ["Li", "4c", 0.141, 0.25, 0.5799], ["O", "4c", 0.2541, 0.25, 0.9005]], "relaxed_in": "r²SCAN", "starting_structure": "a calculated one from the Materials Cloud three-dimensional crystals database, as copied in the data set Massive Atomic Diversity"}, "values": {"stable_charges": null, "transition_levels": null, "formation_energy_with_fermi_level_at_valence_band_top_eV": null, "formation_energy_with_fermi_level_in_mid_gap_eV": null}, "ground_state": {"method": "r²SCAN", "program": "our DFT code", "energy_above_hull_meV_per_atom": 89, "magnetic_order": "none"}, "notes_on_the_results": {"notes": ["Charges from +1 to −3 were calculated, in a supercell of 96 atoms whose images lie 9.9 Å apart. There, at one mean-value k-point, away from Γ, VASP relaxed 23 defect structures with PBEsol, and then, with r²SCAN, the best at each charge that the defect held. A relaxation stops, often at its first step in the second functional, once it is predicted to gain under 4 meV more in the first or 8 meV in the second, and that gain is counted. One that runs out of steps may have up to 50 meV left. The size correction (after Kumagai and Oba) uses a static permittivity of 11.6 to 14.8 by axis. Of two sites it is on the one that is lowest at a charge of +1, by 0.21 eV in PBEsol. Its other charges were started only there, and on another site its levels may differ.", "The band edges are HSE06's, by our DFT code, 7.5 eV apart. Aligned by the mean electrostatic potential, HSE06's valence-band top lies 0.83 eV below r²SCAN's, and its conduction-band bottom 0.07 eV above r²SCAN's, whose gap is 6.59 eV with the supercell's settings. Unless it is said below, a deep level stays put while those edges move, so its depth changes by that edge's shift.", "The defect's levels aren't settled, since at a charge of −3 the whole cell rearranged. Started from the same rearrangement, the perfect supercell gains nothing that matters in PBEsol, so the rearrangement is the defect's own, and reaches too far for this cell.", "The study goes on without counting those runs of the defect, so none of the numbers below is settled. As the Fermi level rises through the gap, the defect's charge goes from +1 to −1, then −3. (+1/−1) lies 6.51 eV above the valence-band top and 0.98 eV below the conduction-band bottom. It takes more than one electron at once (negative U), and there the charge 0 lies 0.15 eV higher. (−1/−3) lies 6.69 eV above the valence-band top and 0.80 eV below the conduction-band bottom. It takes more than one electron at once, but there the charge −2 lies 0.07 eV higher, so near that a negative U isn't shown. A missing state could only deepen the donor level.", "At a charge of +1, it has 5 O at 2.01 to 2.18 Å and 4 Li at 2.35 to 2.51 Å, where Li had 3 O at 1.94 to 2.07 Å and 4 Li at 2.30 to 2.53 Å. At a charge of −1, it has 5 O at 2.15 to 2.53 Å and 5 Li at 2.33 to 2.61 Å, where Li had 5 O at 1.94 to 2.40 Å and 5 Li at 2.30 to 2.74 Å (of which 1 O is now 3.27 Å away), and lies 0.4 Å off the site, and one O atom has moved 1.0 Å away from the defect's site. At a charge of −3, it has 2 O at 2.00 Å and 1 Li at 2.32 Å, where Li had 3 O at 1.94 to 2.07 Å and 3 Li at 2.30 to 2.33 Å (of which 2 Li are now 2.57 Å away and 1 O is now 3.14 Å away), and lies 0.5 Å off the site, and 2 O atoms have moved 0.9 to 1.0 Å away from the defect's site.", "Formation energy, not settled: 1.44 eV with the Fermi level in mid-gap (−2.30 eV at the valence-band top and 1.63 eV at the conduction-band bottom), under the conditions of growth that favour the defect most, with chemical potentials, counted from the elements at 0 K, of −0.85 eV for Mg and 0.00 eV for Li, in equilibrium with elemental Li and solid Li₆MgO₄ (structure by analogy). Where the energy is below zero, the defect would form until it had moved the Fermi level.", "At a charge of −1 the defect can capture a hole from the valence-band top, which frees 6.36 eV. Its luminescence isn't settled, since its levels aren't, so these numbers are only for information. The atoms then move, by 8.5 amu^½ Å in mass-weighted distance, and give 2.12 eV to phonons, so the emission peaks at 4.24 eV. Of that relaxation, 0.59 eV is the correction for the cell's size, mostly for the ions' polarisation beyond it. The motion and its forces are only those within the cell. By the forces that set off that motion, the phonons' mean energy is 54 meV, and so the Huang–Rhys factor is 39. That makes the band 0.80 eV wide at half its height in the cold, and 0.90 eV at 300 K. The two states' parabolas cross 2.1 eV up, which is the classical barrier to capture without light. Any error in HSE06's gap passes into these energies. This capture is at the level (0/−1), 6.36 eV above the valence-band top and 1.13 eV below the conduction-band bottom. That isn't among the levels above, since the state at a charge of 0 misses being stable by 0.15 eV where it comes nearest. In that state, with one unpaired electron and 78% of the atoms' spin on one Mg, three Li and three O, it has 3 O at 1.97 to 2.06 Å and 3 Li at 2.31 to 2.42 Å, where Li had 3 O at 1.94 to 2.07 Å and 3 Li at 2.30 to 2.33 Å.", "At a charge of −3 at least one starting structure didn't settle, or rearranged the whole cell, and is left out. The spin isn't settled, since with two unpaired electrons the charge of −3 lies only about 0.08 eV higher than with none.", "These further numbers aren't settled. Another state at a charge of −3 isn't counted, since the whole cell rearranged. If it is counted, then by r²SCAN's own states, at +1, 0, −1, −2 and −3, (−1/−3) lies 0.87 eV below the conduction-band bottom.", "Each charge's spin was chosen at a k-point that splits degenerate levels, and in PBEsol unless another came close there, so a higher one may be the true one. This Mg has its usual valence at a charge of +1, so at −1 and −3 the last electrons may be trapped on the host's atoms beside it, or lie in its own 3s shell. Only the nearest neighbours are listed, so longer bonds may be left out.", "The remaining notes are on the crystal's structure and ground state.", "The crystal lies 89 meV per atom above another structure of this formula, a measured one (COD 4121514) in space group Fm-3m."]}, "run_times": {"this_property": ["Our DFT code, r²SCAN single point (12 atoms, 108 k-points): 5 s on 4 vCPUs (AMD EPYC).", "Our DFT code, HSE06 single point (12 atoms, 72 k-points): 8 s on 16 vCPUs (AMD EPYC).", "Our DFT code, r²SCAN single point with band energies (12 atoms, 250 k-points, bands at 4 k-points): 6 s on 4 vCPUs (AMD EPYC).", "Our DFT code, r²SCAN DFPT Γ-point phonons, permittivity and Born charges with their ground state (12 atoms, 108 k-points, further k-points of its own for the field's response): 8 s on 16 vCPUs (AMD EPYC).", "pydefect, finite-size charge corrections, 27 runs: 2 to 4 s each on 4 vCPUs, summing to 67 s.", "Its runs, timed or not, include those on the perfect crystal, and any on an element, but not those behind its hull of competing phases."]}}